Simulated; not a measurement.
{"formula": "LaMgSi", "space_group": "Pnma", "property": "Bader charges", "method": {"name": "r²SCAN, with Bader's analysis of the density", "program": "our DFT code", "known_error": "In our tests on over 100 crystals, our DFT code's and VASP's mean charges of an element differed by 0.01 e in the median, and by about 0.3 e at most, in perchlorates, where our DFT code's match a calculation with all the electrons."}, "notes": ["A Bader charge is not an oxidation state: in a salt it's usually smaller, and in an alloy it also counts how the atoms share the space.", "Our own script averages the atoms' charges, and gives any maximum of the density on a bond between two like atoms of a non-metal or metalloid to those atoms.", "Electrons between the atoms, as in an electride, count as an atom's unless the density has a maximum there."], "caution": "The crystal's structure or ground state is in some doubt; see the notes after the results.", "values": {"mean_charges_e": {"La": 1.24, "Mg": 1.38, "Si": -2.62}, "mean_basin_volumes_Å3": {"La": 25.4, "Mg": 8.3, "Si": 39.5}}, "structure": {"cell": {"a": 7.518, "b": 4.393, "c": 8.877}, "sites": [["La", "4c", 0.0207, 0.25, 0.1745], ["Mg", "4c", 0.141, 0.25, 0.5573], ["Si", "4c", 0.2757, 0.25, 0.8855]], "relaxed_in": "r²SCAN", "starting_structure": "a calculated one from the Alexandria database"}, "ground_state": {"method": "r²SCAN", "program": "our DFT code", "energy_above_hull_meV_per_atom": 34, "magnetic_order": "none"}, "notes_on_the_results": {"notes": ["The remaining notes are on the crystal's structure and ground state.", "Another structure of this formula, one from Alexandria in space group I4/mmm, lies 10 meV per atom below the crystal."]}, "run_times": {"this_property": ["Our DFT code, r²SCAN single point with Bader charges (12 atoms, 320 k-points): 14 s on 16 vCPUs (AMD EPYC)."]}}